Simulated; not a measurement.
{"formula": "Sr8IrGa2", "space_group": "C2/m", "property": "plasma frequency and Fermi velocity", "method": {"name": "r²SCAN", "program": "The DFT code and BoltzTraP2 26.3.1", "known_error": "In our tests on 28 metals, its plasma frequencies missed the measured ones by 13% in the median and were mostly too high, most of all in the magnets Fe and FeSn, at 1.7 and 2.6 times the measured."}, "notes": ["BoltzTraP2 interpolated the bands from 3302 irreducible k-points. The sums over the Fermi surface are at 300 K, without spin–orbit coupling. The plasma frequency is Drude's, unscreened. All electrons are taken to have one mean free path λ, which isn't calculated. Correlations that make electrons heavier are left out."], "structure": {"cell": {"a": 19.716, "b": 5.592, "c": 7.527, "beta": 106.47}, "sites": [["Sr", "4i", 0.0913, 0, 0.4104], ["Sr", "4i", 0.1542, 0, 0.9553], ["Sr", "4i", 0.2867, 0, 0.6921], ["Sr", "4i", 0.4685, 0, 0.1935], ["Ir", "2a", 0, 0, 0], ["Ga", "4i", 0.3141, 0, 0.2842]], "relaxed_in": "r²SCAN", "starting_structure": "a calculated one from the Alexandria database"}, "values": {"plasma_frequency_eV": 1.68, "rms_fermi_velocity_1e5_m_per_s": 2.18, "resistivity_times_mean_free_path_1e-16_ohm_m2": 41.8, "lowest_plasma_frequency_eV": 1.34, "highest_plasma_frequency_eV": 2.11, "resistivity_times_mean_free_path_along_best_axis_1e-16_ohm_m2": 27.5, "resistivity_times_mean_free_path_along_worst_axis_1e-16_ohm_m2": 60.0}, "ground_state": {"method": "r²SCAN", "program": "dft", "energy_above_hull_meV_per_atom": 99, "magnetic_order": "none"}, "notes_on_the_results": {"notes": ["The plasma frequency is 2.11 eV along b, 1.50 at 12° from the normal to the ab plane and 1.34 at 12° from a, with a root mean square of 1.68. On their own k-mesh, these sums have 0.82 states per eV and atom at the Fermi level.", "The resistivity times λ is 27.5 × 10⁻¹⁶ Ω m² along b, 53.4 at 16° from the normal to the ab plane and 60.0 at 16° from a, with a harmonic mean of 41.8."]}, "run_times": {"this_property": ["r²SCAN single point with band energies, 10 runs (11 atoms, 120 k-points): from 12 s (bands at 58 k-points) to 58 s (bands at 320 k-points) on 16 vCPUs, summing to 4.9 min.", "BoltzTraP2, band interpolation and Boltzmann transport, 4 runs (11 atoms, 6 bands): from 3 s (58 irreducible k-points) to 8 s (1,214 irreducible k-points) on 4 vCPUs (AMD EPYC), summing to 17 s.", "BoltzTraP2, band interpolation and Boltzmann transport (11 atoms, 6 bands, 3,302 irreducible k-points): 23 s on 32 vCPUs (AMD EPYC).", "Together these used 92 vCPU-minutes."]}}